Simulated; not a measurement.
{"formula": "AgCoO2", "space_group": "R-3m", "property": "spin–orbit splittings at the band edges", "method": {"name": "r²SCAN with spin–orbit coupling", "program": "dft", "known_error": "In our tests on 11 semiconductors with no atom heavier than tellurium, r²SCAN's split-off energies were typically 5% under the measured ones (in Carrier and Wei, arXiv:cond-mat/0403409), while its gaps are usually too narrow, and its spin splittings have had only one test against measurement (Sakano et al., arXiv:1205.3005)."}, "notes": ["The bands, and so the gap, were made self-consistent with spin–orbit coupling, with no atom moved.", "The crystal has an inversion, which with time reversal keeps every level twofold, so no band's spins are split.", "Coordinates of k are in the reciprocal axes of the conventional cell.", "The remaining notes are on the crystal's structure and ground state.", "r²SCAN+U puts Cu's and Ag's filled d levels too high, so such a compound's gap is typically 0.8 to 1.5 eV too narrow, and can close."], "values": {"r²SCAN_gap_without_the_coupling_eV": 1.08, "r²SCAN_gap_with_the_coupling_eV": 1.08, "valence_top_at": "near k = (0.29, 0.28, 1.48)", "conduction_bottom_at": "near k = (0, 0.31, 0.91)", "valence_spin_splitting_meV": 0, "valence_spin_splitting_coefficient_α_eV_Å": 0, "conduction_spin_splitting_meV": 0, "conduction_spin_splitting_coefficient_α_eV_Å": 0}, "structure": {"cell": {"a": 2.867, "c": 18.382}, "sites": [["Ag", "3a", 0, 0, 0], ["Co", "3b", 0, 0, 0.5], ["O", "6c", 0, 0, 0.1144]], "relaxed_in": "r²SCAN+U (U = 2.3 eV on Co)", "starting_structure": "a calculated one from the Alexandria database"}, "ground_state": {"method": "r²SCAN+U", "program": "dft", "energy_above_hull_meV_per_atom": 0, "magnetic_order": "none"}, "notes_on_the_results": {"notes": ["Without the coupling, neither edge is a threefold level that lies clear of the other bands, so no split-off energy is given."]}, "run_times": {"this_property": ["r²SCAN single point, 2 runs (4 atoms): 4 s (256 k-points) and 6 s (1,024 k-points) on 4 vCPUs (AMD EPYC).", "r²SCAN single point with band energies, 3 runs (4 atoms, 256 k-points): from 5 s (bands at 37 k-points) to 6 s (bands at 156 k-points) on 4 vCPUs (AMD EPYC), summing to 16 s.", "r²SCAN+SOC single point with band energies (4 atoms, 256 k-points, with a search for the band edges over many further k-points): 8 s on 4 vCPUs (AMD EPYC).", "Together these used 2.3 vCPU-minutes."]}}